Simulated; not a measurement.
{"formula": "CaIrZnAl", "space_group": "Amm2", "property": "plasma frequency and Fermi velocity", "method": {"name": "r²SCAN", "program": "The DFT code and BoltzTraP2 26.3.1", "known_error": "In our tests on 28 metals, its plasma frequencies missed the measured ones by 13% in the median and were mostly too high, most of all in the magnets Fe and FeSn, at 1.7 and 2.6 times the measured."}, "notes": ["BoltzTraP2 interpolated the bands from 605 irreducible k-points. The sums over the Fermi surface are at 300 K, without spin–orbit coupling. The plasma frequency is Drude's, unscreened. All electrons are taken to have one mean free path λ, which isn't calculated. Correlations that make electrons heavier are left out."], "values": {"plasma_frequency_eV": 3.7, "rms_fermi_velocity_1e5_m_per_s": 5.27, "resistivity_times_mean_free_path_1e-16_ohm_m2": 21.2, "lowest_plasma_frequency_eV": 1.98, "highest_plasma_frequency_eV": 4.61, "resistivity_times_mean_free_path_along_best_axis_1e-16_ohm_m2": 13.7, "resistivity_times_mean_free_path_along_worst_axis_1e-16_ohm_m2": 53.6}, "structure": {"cell": {"a": 7.201, "b": 4.104, "c": 10.621}, "sites": [["Ca", "2a", 0, 0, 0], ["Ca", "2b", 0.5, 0, 0.1146], ["Ir", "2a", 0, 0, 0.271], ["Ir", "2b", 0.5, 0, 0.8307], ["Zn", "4c", 0.3104, 0, 0.3972], ["Al", "4c", 0.1916, 0, 0.7285]], "relaxed_in": "r²SCAN", "starting_structure": "a calculated one from the Open Quantum Materials Database"}, "ground_state": {"method": "r²SCAN", "program": "dft", "energy_above_hull_meV_per_atom": 87, "magnetic_order": "none"}, "notes_on_the_results": {"notes": ["The plasma frequency is 4.61 eV along b, 3.97 along a and 1.98 along c, with a root mean square of 3.70. On their own k-mesh, these sums have 0.37 states per eV and atom at the Fermi level.", "The resistivity times λ is 13.7 × 10⁻¹⁶ Ω m² along b, 20.1 along a and 53.6 along c, with a harmonic mean of 21.2."]}, "run_times": {"this_property": ["r²SCAN single point with band energies (8 atoms, 288 k-points, bands at 102 k-points): 58 s on 4 vCPUs (Intel Xeon).", "r²SCAN single point with band energies, 4 runs (8 atoms, 288 k-points): from 13 s to 23 s (both of those: bands at 320 k-points) on 16 vCPUs, summing to 73 s.", "BoltzTraP2, band interpolation and Boltzmann transport, 3 runs (8 atoms, 5 bands): from 5 s (228 irreducible k-points) to 6 s (102 irreducible k-points) on 4 vCPUs (AMD EPYC), summing to 16 s.", "Together these used 24 vCPU-minutes."]}}